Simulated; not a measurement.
{"formula": "Li5Fe3Sn2O10", "space_group": "P-1", "property": "magnetic ground state among collinear orders", "method": {"name": "r²SCAN+U (U = 2.5 eV on Fe)", "program": "dft", "known_error": "On oxides and halides with a U in our tests, it told rightly whether a magnet has a net moment or is an antiferromagnet in 158 of 184, missed measured ordered moments by 0.3 μB on average, and gave an order to 10 of 11 that really have none. Its competing phases and elements may have used any of our builds. Put on one zero, their energies agreed within 0.13 meV per atom in nine of ten, but about one magnetic run in fifty ended in another state."}, "notes": ["The moments are spins alone, and a site's is that within a sphere whose radius is about 0.4 of its atom's shortest bond.", "A label such as Fe1 counts that element's sites, in the structure's order.", "The values with spin–orbit coupling rest on a further run, with no atom moved and the spins started along c. All the others leave it out.", "In our tests on oxides, the gap in r²SCAN with a U missed measured ones by 0.5 eV on average, and was about as often too wide as too narrow."], "caution": "Some of these results are doubtful; see the notes after them.", "values": {"magnetic_order": "antiferromagnetic", "kind_of_order_is_decided_in_this_method": true, "net_moment_μB_per_formula_unit": 0.0, "site_moments_μB": {"Fe1": [3.96, -3.96], "Fe2": [3.42, -3.42], "O2": [0.05, -0.05], "O3": [0.15, -0.15], "O4": [0.1, -0.1], "O5": [0.14, -0.14]}, "with_spin_orbit": {"sizes_of_spin_moments_μB": {"Fe": {"from": 3.42, "to": 3.96}, "O": {"from": 0.01, "to": 0.15}}}, "without_it_on_the_same_k_points": {"sizes_of_spin_moments_μB": {"Fe": {"from": 3.42, "to": 3.96}, "O": {"from": 0.01, "to": 0.15}}}, "list_of_orders": [{"order": "the ground state's order (spins opposed in none of the Fe1–Fe2 pairs at 2.99 Å, all of the Fe2–Fe2 pairs at 3.03 Å, none of the Fe1–Fe2 pairs at 3.07 Å, all at 4.29 Å and half of the Fe2–Fe2 pairs at 5.98 Å)", "energy_meV_per_magnetic_atom": -30}, {"order": "spins opposed in none of the Fe1–Fe2 pairs at 2.99 Å, all of the Fe2–Fe2 pairs at 3.03 Å, none of the Fe1–Fe2 pairs at 3.07 Å, all at 4.29 Å and none of the Fe2–Fe2 pairs at 5.98 Å", "energy_meV_per_magnetic_atom": -30}, {"order": "spins opposed in none of the Fe1–Fe2 pairs at 2.99 Å, all of the Fe2–Fe2 pairs at 3.03 Å, all of the Fe1–Fe2 pairs at 3.07 Å, all at 4.29 Å and none of the Fe2–Fe2 pairs at 5.98 Å", "energy_meV_per_magnetic_atom": -26}, {"order": "parallel spins", "energy_meV_per_magnetic_atom": 0}]}, "structure": {"cell": {"a": 5.147, "b": 5.294, "c": 7.991, "alpha": 71.97, "beta": 71.96, "gamma": 80.43}, "sites": [["Li", "1a", 0, 0, 0], ["Li", "2i", 0.4927, 0.9104, 0.7053], ["Li", "2i", 0.4959, 0.7386, 0.0859], ["Fe", "1h", 0.5, 0.5, 0.5], ["Fe", "2i", 0.0083, 0.809, 0.3912], ["Sn", "2i", 0.0069, 0.3979, 0.1982], ["O", "2i", 0.228, 0.6443, 0.9616], ["O", "2i", 0.2362, 0.0548, 0.1623], ["O", "2i", 0.239, 0.4359, 0.3612], ["O", "2i", 0.254, 0.8251, 0.5642], ["O", "2i", 0.2619, 0.2828, 0.7358]], "relaxed_in": "r²SCAN+U (U = 2.5 eV on Fe)", "starting_structure": "a calculated one from the Materials Project"}, "ground_state": {"method": "r²SCAN+U", "program": "dft", "energy_above_hull_meV_per_atom": 25}, "notes_on_the_results": {"notes": ["By their coarse meshes of k-points, the list's energies can be several meV off.", "The lowest calculated mixture of competing phases rests on the fitted energy of Fe, with which that metal's compounds are usually off by 0.1 eV for each of its atoms, and seldom by over 0.3. Alloys and other metal-rich compounds of Fe are left out in r²SCAN+U, and one of them might lower the mixture.", "Spins are parallel out to 2.99 Å, and opposed in all of the Fe2–Fe2 pairs at 3.02 Å and in none of the Fe1–Fe2 pairs at 3.07 Å. The spins form alternating (012) layers, 3.4 Å apart. The pairs that O bridges at over 140° are Fe–O–Fe at 4.28 Å (175°), all opposed.", "This is the lowest state found from 18 collinear starts. The list's distances and energies, per Fe, are from rougher runs with fewer k-points, on the structure relaxed from parallel spins. With the two compared states relaxed and with the full k-points, this state lies 31 meV per Fe below parallel spins. The list leaves out further states, from −26 up.", "The electrons with a U may settle in several states, and this is the lowest that a search found in this cell."]}}